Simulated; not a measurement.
{"formula": "Sc4SnSbO", "space_group": "Cmcm", "property": "orbital make-up of the electronic states", "method": {"name": "r²SCAN, with Löwdin's projections of the states", "program": "our DFT code", "known_error": "In our tests on 61 crystals, our DFT code and VASP agreed within 0.05 eV on a centre and 1 point on a share nine times in ten, but another choice of orbitals often changes a share by 10 to 60% of itself, and typically moves a centre by 0.1 eV, or by 0.3 for an early metal's d and 0.7 for a metal's p."}, "notes": ["Our DFT code projects the states on free atoms' orbitals, made orthogonal by Löwdin's method, and our own script averages over energy, so counts and shares are approximate.", "A shell's centre is the mean energy of the middle 80% of its filled states, over all its element's atoms, and its marks are the means around their 10% and 90% points. Its count includes its share of the bonds, so a formally empty shell has one too.", "What a shell has below the lowest energy that is counted, as in the 2s bands of N, O and F, is left out, so its count can be short.", "Energies are from the Fermi level, and states are counted down to −12 eV, or −17 for Sn 5s and Sb 5s. A shell may have gaps between its marks, so its centre is a mean and needn't be a level. Weight in a distant band can pull a mark far out, and the centre too.", "Densities of states are of both spins, and are converged to about 5%, except beside narrow peaks and in dips. Those at the Fermi level are averaged over about 0.1 eV, so beside a steep edge they take in its tail.", "The rest of the states lies in shells that aren't named, such as most elements' outer s, or in no orbital, as between the atoms. Most metals' empty p shells aren't projected on, so their neighbours' counts and shares take in part of that weight.", "The d shell of Sc is wide enough to take in part of the neighbours' states, so its weight in the filled states and at the Fermi level can be too high.", "These states are calculated without spin–orbit coupling, which would split Sb 5p and Sn 5p."], "values": {"filled_shells": {"Sc 3d": {"electrons_per_atom": 1.8, "centre_eV": -2.2, "lower_mark_eV": -6.9, "upper_mark_eV": -0.2}, "Sn 5s": {"electrons_per_atom": 1.4, "centre_eV": -7.97, "lower_mark_eV": -8.3, "upper_mark_eV": -5.8}, "Sn 5p": {"electrons_per_atom": 3.5, "centre_eV": -2.42, "lower_mark_eV": -4.2, "upper_mark_eV": -1.5}, "Sb 5s": {"electrons_per_atom": 1.5, "centre_eV": -10.34, "lower_mark_eV": -10.6, "upper_mark_eV": -8.6}, "Sb 5p": {"electrons_per_atom": 4.0, "centre_eV": -3.49, "lower_mark_eV": -4.6, "upper_mark_eV": -2.1}, "O 2p": {"electrons_per_atom": 4.9, "centre_eV": -6.63, "lower_mark_eV": -7.4, "upper_mark_eV": -5.7}}, "states_at_the_fermi_level_per_eV_per_atom": 0.61, "mean_states_per_eV_per_atom_in_ranges_from_the_fermi_level": {"−1.5 to 0 eV": 0.34, "−0.3 to 0 eV": 0.96, "0 to 0.3 eV": 0.61, "0 to 1.5 eV": 0.89}, "shares_at_the_fermi_level_percent": {"Sc 3d": 89, "Sn 5p": 3, "Sb 5p": 2, "O 2p": 1, "the rest": 6}, "states_at_the_fermi_level_per_eV_per_atom_of_its_element": {"Sc 3d": 0.95, "Sn 5s": 0.003, "Sn 5p": 0.11, "Sb 5s": 0.003, "Sb 5p": 0.067, "O 2p": 0.031}}, "structure": {"cell": {"a": 5.993, "b": 15.697, "c": 5.991}, "sites": [["Sc", "4c", 0, 0.0786, 0.25], ["Sc", "4c", 0, 0.4215, 0.25], ["Sc", "8d", 0.25, 0.25, 0], ["Sn", "4c", 0, 0.609, 0.25], ["Sb", "4c", 0, 0.8908, 0.25], ["O", "4c", 0, 0.2508, 0.25]], "relaxed_in": "r²SCAN", "starting_structure": "a calculated one from the Alexandria database"}, "ground_state": {"method": "r²SCAN", "program": "our DFT code", "energy_above_hull_meV_per_atom": 81, "magnetic_order": "none"}, "notes_on_the_results": {"notes": ["Within 1.5 eV of the Fermi level the density of states, per eV and atom and averaged over about 0.1 eV, is highest (1.57) at the upper end of that range. Within 1.5 eV of the Fermi level it is lowest (0.018) at −0.75 eV."]}, "run_times": {"this_property": ["Our DFT code, r²SCAN single point with density of states, 3 runs (14 atoms, 1,584-point k-mesh for the density of states, spin-polarised): from 3.9 min (294 k-points) to 11 min (900 k-points) on 16 vCPUs, summing to 21 min."]}}